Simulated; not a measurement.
{"formula": "CaRhIrSn2", "space_group": "P4/nmm", "property": "Mössbauer parameters", "of": {"nucleus": "119Sn"}, "method": {"name": "r²SCAN", "program": "dft", "known_error": "In our tests its isomer shifts missed 27 measured ones by 0.12 mm/s on average, and its splittings were typically a quarter off, and too large for tin(II)."}, "notes": ["The parameters are for atoms at rest. Velocities are for the γ ray of 23.87 keV. The splitting has the sign of eQVzz, for the excited level's tabulated quadrupole moment Q of −132 mb (Stone, IAEA, INDC(NDS)-0833, 2021). A site's number counts its element's sites in the structure's order.", "The isomer shift is against CaSnO₃ or SnO₂, from the density at the nucleus by a straight line that is fitted to the measured shifts of 27 sites. How well it ranks similar crystals hasn't been tested.", "Spin–orbit coupling is left out, which can move the gradients at and beside Ir and Sn. In our tests it moved some heavy elements' by next to nothing, and Bi's in Bi₂Se₃ by over half."], "structure": {"origin_choice": 2, "cell": {"a": 4.464, "c": 10.766}, "sites": [["Ca", "2c", 0.25, 0.25, 0.2441], ["Rh", "2a", 0.75, 0.25, 0], ["Ir", "2c", 0.25, 0.25, 0.6338], ["Sn", "2b", 0.75, 0.25, 0.5], ["Sn", "2c", 0.25, 0.25, 0.8744]], "relaxed_in": "r²SCAN", "starting_structure": "a calculated one from the Open Quantum Materials Database"}, "values": {"sites": {"Sn1": {"isomer_shift_mm_per_s": 1.57, "quadrupole_splitting_mm_per_s": 0.52, "Vzz_1e21_V_per_m2": -6.28, "asymmetry": 0, "Vzz_axis": "along c"}, "Sn2": {"isomer_shift_mm_per_s": 1.64, "quadrupole_splitting_mm_per_s": 0.79, "Vzz_1e21_V_per_m2": -9.48, "asymmetry": 0, "Vzz_axis": "along c (towards a neighbouring Ir)"}}, "mean_isomer_shift_mm_per_s": 1.6}, "ground_state": {"method": "r²SCAN", "program": "dft", "energy_above_hull_meV_per_atom": 11, "magnetic_order": "none"}, "notes_on_the_results": {"notes": ["By Löwdin's projections, Sn1's valence shell holds 1.36 s and 2.71 p electrons, of which the p orbital along the axis of Vzz holds 1.01 electrons, and the two across it 0.85 each on average; Sn2's valence shell holds 1.38 s and 2.85 p electrons, of which the p orbital along the axis of Vzz holds 0.99 electrons, and the two across it 0.93 each on average. These counts move charge from anions to cations, so they compare only between sites with like neighbours, and to about 0.03 electron. In our tests an imbalance of under 0.2 electron followed the gradient poorly. In a few test crystals an s electron was worth about +3.6 mm/s of shift, and a p electron −0.4."]}, "run_times": {"this_property": ["r²SCAN single point with electric field gradients (10 atoms, 1,960 k-points): 24 s on 16 vCPUs (AMD EPYC).", "r²SCAN single point with electric field gradients (10 atoms, 800 k-points): 37 s on 4 vCPUs (AMD EPYC).", "r²SCAN single point (10 atoms, 384 k-points): 28 s on 4 vCPUs (AMD EPYC).", "Together these used 11 vCPU-minutes."]}}